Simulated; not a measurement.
{"formula": "Sc2MoO6", "space_group": "P4_2/mnm", "property": "relaxed structure and formation energy", "method": {"name": "r²SCAN", "program": "dft", "known_error": "On oxides and halides in our tests, it missed measured formation enthalpies by 0.07 eV per atom and volumes by 1% on average. Its competing phases and elements may have used any of our builds. Put on one zero, their energies agreed within 0.13 meV per atom in nine of ten, but about one magnetic run in fifty ended in another state."}, "notes": ["A learned potential took the relaxation's first steps, and DFT finished it. No distortion of lower symmetry was looked for, except any that an order of spins or orbitals brings, so the crystal may be unstable against one.", "The hull is built from a list of measured and predicted phases of these elements, in the same method. Most of those were relaxed by a learned potential and then loosely by DFT, which in a few left the potential's cell as it was.", "In our tests the cohesive energies of 22 transition metals missed by 0.4 eV per atom on average, and a compound carries its elements' errors in proportion.", "A label such as O1 counts that element's sites, in the structure's order.", "The formation energy is relative to hcp Sc (ferromagnetic in r²SCAN, unlike the real metal; the moments lower that metal by about 40 meV per Sc atom), bcc Mo and O₂ molecules.", "Our list of phases has no other structure of this formula, so none was compared.", "The gap in r²SCAN is typically 20 to 30% too narrow, by our tests."], "structure": {"cell": {"a": 4.752, "c": 9.309}, "sites": [["Sc", "4e", 0, 0, 0.3333], ["Mo", "2a", 0, 0, 0], ["O", "4f", 0.2875, 0.2875, 0], ["O", "8j", 0.3101, 0.3101, 0.3472]], "relaxed_in": "r²SCAN", "before_relaxation": {"source": "a calculated one from the Alexandria database", "space_group": "P4_2/mnm", "cell": {"a": 4.809, "c": 9.409}, "sites": [["Sc", "4e", 0, 0, 0.3336], ["Mo", "2a", 0, 0, 0], ["O", "4f", 0.2892, 0.2892, 0], ["O", "8j", 0.3098, 0.3098, 0.3461]]}}, "values": {"formation_energy_eV_per_atom": -3.058, "energy_above_hull_meV_per_atom": 50, "cohesive_energy_eV_per_atom": 6.47, "band_gap_eV": 2.13, "gap_is_direct": true, "least_direct_gap_eV": 2.13, "density_g_per_cm3": 4.45, "volume_Å3_per_atom": 11.68, "magnetic_order": "none", "dimensions_of_bonding": 3, "is_polar": false, "nearest_neighbours_Å": {"Mo–O": 1.91, "Sc–O": 2.09}, "neighbours": {"Sc": "6 O (2 at 2.09 and 4 at 2.11 Å) [ScO₆ octahedron, angles 74 to 100°]", "Mo": "6 O (4 at 1.91 and 2 at 1.93 Å) [MoO₆ octahedron, angles 84 to 96°]", "O1": "1 Mo at 1.93 Å and 2 Sc at 2.11 Å", "O2": "1 Mo at 1.91 Å and 2 Sc at 2.09 and 2.11 Å"}, "shortest_distances_of_other_pairs_Å": {"Sc–Mo": 3.1, "Sc–Sc": 3.1}, "lowest_mixture_of_other_formulas": [{"formula": "Sc2Mo3O12", "space_group": "Pbcn", "share_of_atoms": 0.63, "formation_energy_eV_per_atom": -2.667, "structure_is_from": "the Materials Project"}, {"formula": "Sc2O3", "space_group": "Ia-3", "share_of_atoms": 0.37, "formation_energy_eV_per_atom": -3.857, "structure_is_from": "the Materials Project"}], "energy_above_that_mixture_meV_per_atom": 50}, "notes_on_the_results": {"notes": ["Through its 6 O, Sc shares edges with 1 Sc and 1 Mo, and corners with 4 Sc (Sc–O–Sc 124°) and 4 Mo. Through its 6 O, Mo shares edges with 2 Sc, and corners with 8 Sc.", "No moments survive from a start with parallel spins.", "The band gap is direct, at Γ."]}, "run_times": {"relaxation_and_ground_state": ["The learned potential PET-MAD, first guess at the structure, which DFT may not use (18 atoms): 21 s on 4 vCPUs (AMD EPYC).", "r²SCAN single point, 2 runs (18 atoms): 8 s (75 k-points, spin-polarised) and 12 s (192 k-points) on 4 vCPUs.", "r²SCAN relaxation (18 atoms, 75 k-points, 5 steps): 9 s on 4 vCPUs (Intel Xeon 6975P-C).", "r²SCAN single point with band energies (18 atoms, 75 k-points, bands at 58 k-points): 5 s on 16 vCPUs (AMD EPYC).", "r²SCAN single point with band energies (18 atoms, 75 k-points, bands at 10 k-points): 7 s on 4 vCPUs (Intel Xeon 6975P-C).", "Together these used 5.1 vCPU-minutes."]}}